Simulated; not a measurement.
{"formula": "NbPt8Al2", "space_group": "C2/m", "property": "plasma frequency and Fermi velocity", "method": {"name": "r²SCAN", "program": "The DFT code and BoltzTraP2 26.3.1", "known_error": "In our tests on 28 metals, its plasma frequencies missed the measured ones by 13% in the median and were mostly too high, most of all in the magnets Fe and FeSn, at 1.7 and 2.6 times the measured."}, "notes": ["BoltzTraP2 interpolated the bands from 2646 irreducible k-points. The sums over the Fermi surface are at 300 K, without spin–orbit coupling. The plasma frequency is Drude's, unscreened. All electrons are taken to have one mean free path λ, which isn't calculated. Correlations that make electrons heavier are left out."], "values": {"plasma_frequency_eV": 2.99, "rms_fermi_velocity_1e5_m_per_s": 2.92, "resistivity_times_mean_free_path_1e-16_ohm_m2": 18.0, "lowest_plasma_frequency_eV": 2.43, "highest_plasma_frequency_eV": 3.29, "resistivity_times_mean_free_path_along_best_axis_1e-16_ohm_m2": 15.2, "resistivity_times_mean_free_path_along_worst_axis_1e-16_ohm_m2": 27.5}, "structure": {"cell": {"a": 13.972, "b": 4.006, "c": 6.327, "beta": 109.79}, "sites": [["Nb", "2a", 0, 0, 0], ["Pt", "4i", 0.1091, 0, 0.4594], ["Pt", "4i", 0.1798, 0, 0.9309], ["Pt", "4i", 0.3541, 0, 0.8009], ["Pt", "4i", 0.4578, 0, 0.274], ["Al", "4i", 0.2827, 0, 0.3506]], "relaxed_in": "r²SCAN", "starting_structure": "a calculated one from the Alexandria database"}, "ground_state": {"method": "r²SCAN", "program": "dft", "energy_above_hull_meV_per_atom": 68, "magnetic_order": "none"}, "notes_on_the_results": {"notes": ["The plasma frequency is 3.29 eV at 22° from c, 3.19 along b and 2.43 at 16° from [101], with a root mean square of 2.99. On their own k-mesh, these sums have 0.61 states per eV and atom at the Fermi level.", "The resistivity times λ is 15.2 × 10⁻¹⁶ Ω m² along b, 15.6 at 22° from c and 27.5 at 15° from [101], with a harmonic mean of 18.0."]}, "run_times": {"this_property": ["r²SCAN single point with band energies, 9 runs (11 atoms, 300 k-points): from 19 s (bands at 128 k-points) to 52 s (bands at 947 k-points) on 16 vCPUs (Intel Xeon), summing to 5.3 min.", "BoltzTraP2, band interpolation and Boltzmann transport, 4 runs (11 atoms, 6 bands): from 2 s (128 irreducible k-points) to 35 s (2,646 irreducible k-points) on 4 vCPUs (AMD EPYC), summing to 45 s.", "Together these used 88 vCPU-minutes."]}}